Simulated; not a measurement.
{"formula": "GaAlSb2", "space_group": "P-4m2", "property": "point defect", "of": {"defect": "Si on Ga's site"}, "method": {"name": "r²SCAN+rVV10 supercell at one k-point, searched from several starting structures in PBEsol, corrected for its size, and set against HSE06's band edges, with the energies of the states that are stable or nearly so from a larger supercell of 96 atoms", "program": "VASP 6.6.1, with our DFT code for the band edges and the permittivity, and pydefect 0.10.1 for the correction", "known_error": "Twenty donors' levels were 0.15 eV from measured ones on average, but the seven deeper than 0.1 eV were 0.4 off and the worst 1.4; formation energies were 0.5 eV off for Schottky and Frenkel pairs, nearly all in halides, and a like calculation of neutral oxygen vacancies was 0.8 eV off; those tests had no larger supercell."}, "notes": ["Charges from +1 to −3 were calculated, in a supercell of 48 atoms whose images lie 11.5 Å apart. There, at one mean-value k-point, away from Γ, VASP relaxed 18 defect structures with PBEsol, and then, with r²SCAN+rVV10, the best at each charge that the defect held. A relaxation stops, often at its first step in the second functional, once it is predicted to gain under 4 meV more in the first or 8 meV in the second, and that gain is counted. One that runs out of steps may have up to 50 meV left. The size correction (after Kumagai and Oba) uses a static permittivity of 13.6.", "A DX centre isn't ruled out, since the search has missed that deep state of charge −1 in other such donors. Only the nearest neighbours are listed, so longer bonds may be left out.", "The remaining notes are on the crystal's structure and ground state.", "Without spin–orbit coupling, a narrow gap in r²SCAN+rVV10 of a compound of Sb, Te, Hg or Tl can be too wide as well as too narrow.", "With spin–orbit coupling a gap in r²SCAN+rVV10 is usually too narrow, so it needn't be nearer the real one than the gap without."], "caution": "Some of these results are doubtful; see the notes after them.", "values": {"host_band_gap_eV": 1.1, "stable_charges": [1, 0], "transition_levels": [{"charges": "+1/0", "above_valence_band_eV": 1.09, "below_conduction_band_eV": 0.01, "kind": "shallow donor"}], "formation_energy_with_fermi_level_at_valence_band_top_eV": {"+1": 0.21, "0": 1.3, "-1": 2.7}, "formation_energy_with_fermi_level_in_mid_gap_eV": 0.76, "growth_for_these_energies": {"favours_the_defect": "most", "chemical_potentials_from_elements_at_0_K_eV": {"Si": 0.0, "Ga": -0.41}, "in_equilibrium_with": ["elemental Sb", "elemental Si", "solid AlSb from the Materials Project"]}}, "structure": {"cell": {"a": 4.338, "c": 6.129}, "sites": [["Ga", "1a", 0, 0, 0], ["Al", "1c", 0.5, 0.5, 0.5], ["Sb", "2g", 0, 0.5, 0.2487]], "relaxed_in": "r²SCAN+rVV10", "starting_structure": "an ordered model of a disordered alloy, made by putting other elements into a structure from the Materials Project or the Crystallography Open Database and relaxing it with the learned potential PET-OMat"}, "ground_state": {"method": "r²SCAN+rVV10", "program": "our DFT code", "energy_above_hull_meV_per_atom": 4, "magnetic_order": "none"}, "notes_on_the_results": {"notes": ["Aligned by the mean electrostatic potential, HSE06's valence-band top lies 0.17 eV below r²SCAN+rVV10's, and its conduction-band bottom 0.20 eV above r²SCAN+rVV10's, whose gap is 0.73 eV with the supercell's settings. These values leave out spin–orbit coupling, which narrows the ground state's gap by 0.21 eV. Unless it is said below, a deep level stays put while those edges move, so its depth changes by that edge's shift.", "With r²SCAN+rVV10, VASP also relaxed the states that are stable or nearly so in a larger supercell, of 96 atoms whose images lie 15.0 Å apart, and corrected them likewise. That changed their energies by −0.01 eV at +1, −0.27 eV at 0 and +0.01 eV at −1. The results include those changes, while the structures and any other state's energy are the first cell's. Counting from the valence-band top, the first cell alone gave (+1/0) shallow, about 0.01 eV from the conduction-band bottom by a hydrogen-like model.", "The level (+1/0) is shallow: no deeper state of its electron was found by a search that began in PBEsol, and a hydrogen-like model with a calculated band mass of 0.14 free-electron masses binds it by roughly 0.01 eV. No negative state was found to be stable in the gap (though the crossing (+1/−1) lies only 0.15 eV inside the conduction band).", "At a charge of +1, it has 4 Sb at 2.61 Å, where Ga had 4 Sb at 2.65 Å.", "At a charge of −1 it or the atoms near it can rearrange, but the best such structure that was found misses being stable by 0.30 eV where it comes nearest: it has 3 Sb at 2.64 Å and 2 Al at 3.06 Å, where Ga had 4 Sb at 2.65 Å, and lies 1.7 Å off the site.", "These energies put the crystal 4 meV per atom above its competing phases of other formulas, which is within the functional's error, so it is taken as level with them, which narrows the chemical potentials' range or fixes them.", "With the Fermi level at the valence-band top, the formation energy is 4.60 eV at a charge of −2 and 6.68 eV at −3. By these runs those charges are never stable, and in a larger cell the defect may not keep them.", "Another form of this crystal is 1 meV per atom lower, so this one may be unstable to a distortion that this supercell can't hold."]}, "run_times": {"this_property": ["Our DFT code, r²SCAN single point, 2 runs (4 atoms): 5 s (72 k-points) and 13 s (360 k-points) on 4 vCPUs.", "Our DFT code, r²SCAN single point with band energies, 5 runs (4 atoms, 245 k-points): from 7 s (bands at 7 k-points) to 17 s (bands at 100 k-points) on 4 vCPUs, summing to 53 s.", "Our DFT code, HSE06 single point with band energies (4 atoms, 108 k-points, bands at 2 k-points): 31 s on 16 vCPUs (Intel Xeon).", "Our DFT code, r²SCAN DFPT Γ-point phonons, permittivity and Born charges with their ground state (4 atoms, 245 k-points, 1,568-point k-mesh for the density and further k-points of its own for the field's response): 66 s on 16 vCPUs (Intel Xeon).", "pydefect, finite-size charge corrections, 21 runs: 1 to 3 s each on 4 vCPUs, summing to 42 s.", "Its runs, timed or not, include those on the perfect crystal, and any on an element, but not those behind its hull of competing phases."]}}